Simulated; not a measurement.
{"formula": "ZnInPS", "space_group": "R3m", "property": "point defect", "of": {"defect": "P on S's site"}, "method": {"name": "r²SCAN supercell at one k-point, searched from several starting structures in PBEsol, corrected for its size, and set against HSE06's band edges", "program": "VASP 6.6.1, with our DFT code for the band edges and the permittivity, and pydefect 0.10.1 for the correction"}, "notes": ["Charges from +1 to −1 were calculated, in a supercell of 48 atoms whose images lie 10.6 Å apart. There, at one mean-value k-point, away from Γ, VASP relaxed ten defect structures with PBEsol, and then, with r²SCAN, the best at each charge that the defect held. A relaxation stops, often at its first step in the second functional, once it is predicted to gain under 4 meV more in the first or 8 meV in the second, and that gain is counted. One that runs out of steps may have up to 50 meV left. The size correction (after Kumagai and Oba) uses a static permittivity of 10.3 to 11.5 by axis.", "Only the nearest neighbours are listed, so longer bonds may be left out.", "The remaining notes are on the crystal's structure and ground state.", "The gap in r²SCAN is typically 20 to 30% too narrow, by our tests."], "caution": "Some of these results are doubtful; see the notes after them.", "structure": {"cell": {"a": 4.033, "c": 19.538}, "sites": [["Zn", "3a", 0, 0, 0], ["In", "3a", 0, 0, 0.4977], ["P", "3a", 0, 0, 0.1196], ["S", "3a", 0, 0, 0.6279]], "relaxed_in": "r²SCAN", "starting_structure": "a calculated one from the Alexandria database"}, "values": {"host_band_gap_eV": 1.69, "stable_charges": [0, -1], "transition_levels": [{"charges": "0/-1", "above_valence_band_eV": 0.05, "below_conduction_band_eV": 1.64, "kind": "shallow acceptor"}], "formation_energy_with_fermi_level_at_valence_band_top_eV": {"+1": 1.13, "0": 0.71, "-1": 0.76}, "formation_energy_with_fermi_level_in_mid_gap_eV": -0.08, "growth_for_these_energies": {"favours_the_defect": "most", "chemical_potentials_from_elements_at_0_K_eV": {"P": -0.4, "S": -1.77}, "in_equilibrium_with": ["the phases into which the crystal would decompose, in its place", "solid ZnS from the Materials Project", "solid ZnP₂ from the Materials Project", "solid Zn₃P₂ from the Materials Project"]}, "opposite_growth": {"chemical_potentials_from_elements_at_0_K_eV": {"P": -0.38, "S": -1.03}, "in_equilibrium_with": ["the phases into which the crystal would decompose, in its place", "solid InP from the Materials Project", "solid InS from the Materials Project"], "adds_to_formation_energy_eV": 0.72}}, "ground_state": {"method": "r²SCAN", "program": "our DFT code", "energy_above_hull_meV_per_atom": 67, "magnetic_order": "none"}, "notes_on_the_results": {"notes": ["Aligned by the mean electrostatic potential, HSE06's valence-band top lies 0.27 eV below r²SCAN's, and its conduction-band bottom 0.19 eV above r²SCAN's, whose gap is 1.23 eV with the supercell's settings. Unless it is said below, a deep level stays put while those edges move, so its depth changes by that edge's shift.", "The level (0/−1) is shallow: no deeper state of its hole was found by a search that began in PBEsol, and a hydrogen-like model with a calculated band mass of 0.48 free-electron masses binds it by roughly 0.054 eV. No positive state was found to be stable in the gap (though the crossing (+1/−1) lies only 0.19 eV inside the valence band).", "At a charge of −1, it has 3 Zn at 2.35 Å and 1 In at 2.49 Å, where S had 3 Zn at 2.45 Å and 1 In at 2.54 Å.", "At a charge of +1 it or the atoms near it can rearrange, but the best such structure that was found misses being stable by 0.42 eV where it comes nearest: it has 1 S at 2.21 Å, 2 Zn at 2.33 to 2.40 Å and 1 In at 2.56 Å, where S had 3 Zn at 2.45 Å and 1 In at 2.54 Å (of which 1 Zn is now 3.98 Å away), and lies 1.0 Å off the site, and one S atom has moved 1.0 Å towards the defect's site.", "These energies put the crystal 67 meV per atom above its competing phases of other formulas, so it is taken as level with them, which narrows the chemical potentials' range or fixes them.", "With the Fermi level less than 0.93 eV below the conduction-band bottom its energy is below zero, so it would form until it had pushed the Fermi level back. No growth is in equilibrium with so unstable a crystal. Its own atoms' chemical potentials are on average 0.07 eV higher than those that are used, and one element's may be many times that, which would shift the formation energies, but not the levels."], "on_the_method": {"known_error": "This sort of defect wasn't checked systematically, but donors' levels deeper than 0.1 eV were 0.4 eV from measured ones on average, and anion vacancies' 0.6 eV; formation energies were 0.5 eV off for Schottky and Frenkel pairs, nearly all in halides, and a like calculation of neutral oxygen vacancies was 0.8 eV off."}}, "run_times": {"this_property": ["Our DFT code, r²SCAN single point (4 atoms, 108 k-points): 3 s on 4 vCPUs (AMD EPYC).", "Our DFT code, HSE06 single point (4 atoms, 196 k-points): 11 s on 16 vCPUs (AMD EPYC).", "Our DFT code, r²SCAN single point with band energies (4 atoms, 196 k-points, bands at 4 k-points): 3 s on 4 vCPUs (AMD EPYC).", "Our DFT code, r²SCAN DFPT Γ-point phonons, permittivity and Born charges with their ground state (4 atoms, 256 k-points, 864-point k-mesh for the density and further k-points of its own for the field's response): 21 s on 16 vCPUs (AMD EPYC).", "pydefect, finite-size charge corrections, 9 runs: 2 to 3 s each on 4 vCPUs (AMD EPYC), summing to 26 s.", "Its runs, timed or not, include those on the perfect crystal, and any on an element, but not those behind its hull of competing phases."]}}